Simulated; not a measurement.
{"formula": "MgAu3Al2", "space_group": "P4/mmm", "property": "plasma frequency and Fermi velocity", "method": {"name": "r²SCAN", "program": "The DFT code and BoltzTraP2 26.3.1", "known_error": "In our tests on 28 metals, its plasma frequencies missed the measured ones by 13% in the median and were mostly too high, most of all in the magnets Fe and FeSn, at 1.7 and 2.6 times the measured."}, "notes": ["BoltzTraP2 interpolated the bands from 1265 irreducible k-points. The sums over the Fermi surface are at 300 K, without spin–orbit coupling. The plasma frequency is Drude's, unscreened. All electrons are taken to have one mean free path λ, which isn't calculated. Correlations that make electrons heavier are left out."], "caution": "The crystal's structure or ground state is in some doubt; see the notes after the results.", "structure": {"cell": {"a": 3.216, "c": 9.607}, "sites": [["Mg", "1a", 0, 0, 0], ["Au", "1d", 0.5, 0.5, 0.5], ["Au", "2h", 0.5, 0.5, 0.1818], ["Al", "2g", 0, 0, 0.335]], "relaxed_in": "r²SCAN", "starting_structure": "a calculated one from the Alexandria database"}, "values": {"plasma_frequency_eV": 8.05, "rms_fermi_velocity_1e5_m_per_s": 12.6, "resistivity_times_mean_free_path_1e-16_ohm_m2": 9.93, "lowest_plasma_frequency_eV": 7.5, "highest_plasma_frequency_eV": 8.32, "resistivity_times_mean_free_path_along_best_axis_1e-16_ohm_m2": 9.39, "resistivity_times_mean_free_path_along_worst_axis_1e-16_ohm_m2": 11.2}, "ground_state": {"method": "r²SCAN", "program": "dft", "energy_above_hull_meV_per_atom": 96, "magnetic_order": "none"}, "notes_on_the_results": {"notes": ["The plasma frequency is 8.32 eV in the ab plane and 7.50 along c, with a root mean square of 8.05. On their own k-mesh, these sums have 0.26 states per eV and atom at the Fermi level.", "The resistivity times λ is 9.39 × 10⁻¹⁶ Ω m² in the ab plane and 11.2 along c, with a harmonic mean of 9.93.", "The remaining notes are on the crystal's structure and ground state.", "Another structure of this formula, one built by analogy with a form of SrAu₃Al₂, in space group Pnma, lies 11 meV per atom below the crystal."]}, "run_times": {"this_property": ["r²SCAN single point with band energies, 5 runs (6 atoms, 432 k-points): from 11 s (bands at 84 k-points) to 25 s (bands at 320 k-points) on 4 vCPUs (AMD EPYC), summing to 92 s.", "r²SCAN single point with band energies, 2 runs (6 atoms, 432 k-points): 6 s (bands at 480 k-points) and 12 s (bands at 1,265 k-points) on 16 vCPUs (AMD EPYC).", "BoltzTraP2, band interpolation and Boltzmann transport, 4 runs (6 atoms): from 11 s (5 bands, 84 irreducible k-points) to 18 s (6 bands, 1,265 irreducible k-points) on 4 vCPUs (Intel Xeon), summing to 51 s.", "Together these used 14 vCPU-minutes."]}}